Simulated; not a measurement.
{"formula": "Ba3Sr5Ti8O24", "space_group": "P4/mmm", "property": "spin–orbit splittings at the band edges", "method": {"name": "r²SCAN with spin–orbit coupling", "program": "dft", "known_error": "In our tests on 11 semiconductors with no atom heavier than tellurium, r²SCAN's split-off energies were typically 5% under the measured ones (in Carrier and Wei, arXiv:cond-mat/0403409), while its gaps are usually too narrow, and its spin splittings have had only one test against measurement (Sakano et al., arXiv:1205.3005)."}, "notes": ["The bands, and so the gap, were made self-consistent with spin–orbit coupling, with no atom moved.", "The crystal has an inversion, which with time reversal keeps every level twofold, so no band's spins are split.", "The remaining notes are on the crystal's structure and ground state.", "The gap in r²SCAN is typically 20 to 30% too narrow, by our tests."], "structure": {"cell": {"a": 7.88, "c": 7.879}, "sites": [["Ba", "1a", 0, 0, 0], ["Ba", "2f", 0, 0.5, 0], ["Sr", "1b", 0, 0, 0.5], ["Sr", "1c", 0.5, 0.5, 0], ["Sr", "1d", 0.5, 0.5, 0.5], ["Sr", "2e", 0, 0.5, 0.5], ["Ti", "8r", 0.2513, 0.2513, 0.2538], ["O", "4j", 0.2534, 0.2534, 0], ["O", "4k", 0.2515, 0.2515, 0.5], ["O", "8s", 0.251, 0, 0.2575], ["O", "8t", 0.2528, 0.5, 0.2554]], "relaxed_in": "r²SCAN", "starting_structure": "a calculated one from the Materials Project"}, "values": {"r²SCAN_gap_without_the_coupling_eV": 2.22, "r²SCAN_gap_with_the_coupling_eV": 2.21, "valence_top_at": "Γ", "conduction_bottom_at": "Γ", "valence_spin_splitting_meV": 0, "valence_spin_splitting_coefficient_α_eV_Å": 0, "conduction_spin_splitting_meV": 0, "conduction_spin_splitting_coefficient_α_eV_Å": 0}, "ground_state": {"method": "r²SCAN", "program": "dft", "energy_above_hull_meV_per_atom": 5, "magnetic_order": "none"}, "notes_on_the_results": {"notes": ["Without the coupling, neither edge is a threefold level that lies clear of the other bands, so no split-off energy is given."]}, "run_times": {"this_property": ["r²SCAN+SOC single point with band energies (40 atoms, 3×3×3 k-mesh, with a search for the band edges over many further k-points): 33 s on 16 vCPUs (AMD EPYC)."]}}